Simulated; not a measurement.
{"formula": "MgAl4O7", "space_group": "C2/c", "property": "surface energy and band edges", "of": {"face": "(1 0 0)", "termination": "O, with Al at 0.57 Å beneath it as cut"}, "method": {"name": "r²SCAN on a slab, with HSE06 for the band edges that are marked so", "program": "dft", "known_error": "In our tests on ten faces, ionisation energies were on average 0.4 eV off in HSE06 and 0.8 in r²SCAN, and up to 1.1 and 1.7 too low (MgO), and seven faces' affinities 0.3 and 0.4 eV off on average, and up to 0.9 and 1.2; the surface energy is untested."}, "notes": ["The band edges are the crystal's own, and leave out the face's states in the gap.", "The cut breaks 8.8 Al–O (1.80 Å) bonds per nm², for the two new faces together.", "The slab is bare and stoichiometric. A learned potential (PET-OMat) chose its cut and starting positions, from which r²SCAN relaxed it, with its middle held. A reconstruction may have been missed.", "The remaining notes are on the crystal's structure and ground state.", "The gap in r²SCAN is typically 20 to 30% too narrow, by our tests."], "caution": "Some of these results are doubtful; see the notes after them.", "structure": {"cell": {"a": 12.331, "b": 8.648, "c": 5.273, "beta": 105.94}, "sites": [["Mg", "4e", 0, 0.2132, 0.25], ["Al", "8f", 0.1203, 0.4377, 0.7106], ["Al", "8f", 0.1509, 0.0832, 0.8284], ["O", "4e", 0, 0.4599, 0.25], ["O", "8f", 0.1067, 0.2442, 0.6259], ["O", "8f", 0.1078, 0.0786, 0.12], ["O", "8f", 0.1988, 0.4428, 0.0522]], "relaxed_in": "r²SCAN", "starting_structure": "a guess, made by putting other elements into another crystal's structure, and relaxing or resizing it with learned potentials", "slab": {"atoms": 72, "thickness_A": 17.8, "surface_cell": {"a": 5.27, "b": 8.65, "gamma": 90.0}}}, "values": {"surface_energy_J_per_m2": 0.91, "ionisation_energy_eV": 7.93, "electron_affinity_eV": 2.81, "ionisation_energy_hse06_eV": 8.74, "electron_affinity_hse06_eV": 2.57, "gap_at_face_eV": 4.71, "filled_surface_states_above_valence_top_eV": 0.41, "tensile_surface_stress_averaged_over_directions_N_per_m": -3.3, "outer_atoms_move_out_from_slab_middle_A": {"O": -0.2}}, "ground_state": {"method": "r²SCAN", "program": "dft", "energy_above_hull_meV_per_atom": 54, "magnetic_order": "none"}, "notes_on_the_results": {"notes": ["Relaxing forms new Al–O bonds of 1.85 Å in place of severed ones.", "It moves Al atoms by up to 1.6 Å, so the values are of a face that has rearranged, and may no longer end as it was cut.", "The surface energy isn't converged with thickness: a thinner slab gives 0.69 J/m².", "The surface stress isn't converged with thickness: a thinner slab gives -4.2 N/m."]}, "run_times": {"this_property": ["The learned potential PET-OMat, first guess at the structure, which DFT may not use (24 atoms): 9 s on 4 vCPUs (AMD EPYC).", "The learned potential PET-OMat, screening and relaxations of candidate slabs, 4 runs: from 93 s (at most 128 atoms, 1 face) to 7.2 min (at most 128 atoms, 14 faces) on 16 vCPUs (Intel Xeon), summing to 15 min.", "r²SCAN relaxation in a fixed cell, 6 runs (cell with vacuum): from 17 s (72 atoms, 9 k-points, 5 steps) to 27 s (96 atoms, 9 k-points, 6 steps) on 16 vCPUs (AMD EPYC), summing to 2.2 min.", "r²SCAN single point, 8 runs (cell with vacuum): from 12 s (48 atoms, 6 k-points) to 35 s (96 atoms, 9 k-points) on 16 vCPUs (AMD EPYC), summing to 2.5 min.", "r²SCAN single point, 4 runs: from 11 s (24 atoms, 45 k-points) to 24 s (48 atoms, 6 k-points, cell with vacuum) on 4 vCPUs (AMD EPYC), summing to 64 s.", "r²SCAN single point with band energies, 3 runs (cell with vacuum): from 40 s (72 atoms, 12 k-points, bands at 29 k-points) to 62 s (96 atoms, 9 k-points, bands at 20 k-points) on 16 vCPUs (AMD EPYC), summing to 2.4 min.", "r²SCAN single point with band energies, 2 runs (24 atoms, bands at 1 k-point): 9 s (30 k-points) and 11 s (36 k-points) on 4 vCPUs (AMD EPYC).", "HSE06 single point with band energies (24 atoms, 30 k-points, bands at 1 k-point): 19 s on 16 vCPUs (AMD EPYC).", "HSE06 single point, 3 runs (cell with vacuum): from 4.3 min (48 atoms, 6 k-points) to 20 min (72 atoms, 4 k-points) on 16 vCPUs (AMD EPYC), summing to 29 min.", "Together these used 14 vCPU-hours.", "These runs were for 3 cuts of its faces together."]}}